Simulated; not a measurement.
{"formula": "ZrSnS3", "space_group": "Pnma", "property": "the optical frequencies, with the atoms that move in each", "method": {"name": "lattice dynamics at Γ, starting from the crystal as relaxed in rev-vdW-DF2", "program": "VASP 6.6.1", "run_in": "rev-vdW-DF2", "as_run": ["VASP calculated the vibrations at Γ from displacements in rev-vdW-DF2, for the relaxed crystal."], "in_general": "The harmonic frequencies at the zone centre of the primitive cell are calculated in the ground state's own method and magnetic order, for a metal or an insulator. They leave out the longitudinal shift, anharmonicity and the rest of the zone, so they can't show that a crystal is stable. Against 15 or more crystals' measurements, r²SCAN's and HSE06's highest frequency was typically 2 or 3% off, more if soft. Our DFT code gives the force constants, or VASP the forces on displaced atoms, from which our own scripts take them. The scripts impose the crystal's symmetry and the acoustic sum rule, and find the modes."}, "notes": ["VASP calculated the vibrations at Γ from displacements in rev-vdW-DF2, for the relaxed crystal."], "structure": {"cell": {"a": 9.251, "b": 3.73, "c": 13.782}, "sites": [["Zr", "4c", 0.1632, 0.25, 0.0477], ["Sn", "4c", 0.0395, 0.25, 0.6707], ["S", "4c", 0.0103, 0.25, 0.8915], ["S", "4c", 0.1691, 0.25, 0.4895], ["S", "4c", 0.2717, 0.25, 0.217]], "relaxed_in": "rev-vdW-DF2", "starting_structure": "a measured one from the Crystallography Open Database"}, "values": {"lowest_optical_vibration_at_Γ_in_cm⁻¹": 31, "highest_vibration_at_Γ_without_the_longitudinal_shift_in_cm⁻¹": 328}, "notes_on_the_results": {"notes": ["Optical vibrations at Γ in cm⁻¹, each with the element that has the largest share of its kinetic energy: 31 (42% Sn), 32 (42% Sn), 40 (90% Sn), 44 (86% Sn), 50 (79% Sn), 50 (82% Sn), 53 (80% Sn), 59 (49% Sn), 62 (63% Sn), 65 (61% Zr), 66 (45% Sn), 68 (47% Sn), 73 (56% Zr), 75 (58% Zr), 78 (80% Zr), 79 (81% Zr), 83 (78% Sn), 112 (44% Sn), 114 (46% Sn), 153 (49% Zr), 155 (58% Zr), 165 (67% S), 166 (70% S), 175 (88% S), 180 (84% S), 188 (88% S), 188 (85% S), 189 (86% S), 198 (87% S), 211 (91% S), 211 (91% S), 213 (90% S), 215 (90% S), 228 (77% S), 229 (75% S), 234 (99% S), 235 (99% S), 242 (87% S), 244 (99% S), 244 (99% S), 250 (81% S), 255 (86% S), 257 (83% S), 261 (96% S), 277 (98% S), 278 (76% S), 283 (73% S), 284 (80% S), 295 (84% S), 298 (59% S), 303 (75% S), 309 (93% S), 314 (98% S), 315 (95% S), 319 (95% S), 325 (76% S), 328 (67% S). In a polar crystal these are the transverse frequencies.", "Each element's frequency in cm⁻¹, if one of its atoms moved in every primitive cell, all in step, with the other atoms held, as a root mean square over sites and directions: Zr 164, Sn 101 and S 234. That leaves out the forces between an atom and its own copies, the nearest 3.7 Å away, so an atom that moved alone could be far faster. The root mean square of all the frequencies at Γ, with the three acoustic ones as zero, is 201 cm⁻¹."]}, "run_times": {"this_calculation": ["VASP, rev-vdW-DF2 forces in one displaced cell for Γ phonons, 40 runs (20 atoms): from 3.6 min (60 k-points) to 27 min (198 k-points) on 16 vCPUs, summing to 8.2 h."]}}